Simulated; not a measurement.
{"material": "amorphous As₂₉Te₅₆Se₁₅", "family": "infrared chalcogenide glasses", "design": {"base": "Te", "second": "As", "second_percent": 29, "third": "Se", "third_percent": 15, "fourth": null, "fourth_percent": 0}, "nominal_atomic_percent": {"As": 29.0, "Se": 15.0, "Te": 56.0}, "method": "One cell of this glass, which learned potentials quenched from the melt and DFT then relaxed. One cell's values scatter about the glass's. The melts were cooled under a load, which was chosen to bring six trial glasses near their measured densities. So fast a quench leaves more disorder than a real glass has, and the composition may really crystallise or unmix. VASP then calculated the cells in r²SCAN+rVV10 at one k-point, without spin. A learned potential proposes how the ions follow a strain or a field, and directions in which it slides are pinned. That can leave one cell's modulus a fifth too high. The moduli are Voigt's averages, an upper bound. Neighbours are counted within 0.4 Å of the sum of their covalent radii but not across four-membered rings, and their means are over the atoms. The mean bond length averages each kind of bond's median. The formation energy is from the elements' crystals and molecules, with no correction. The electrons' responses are plain r²SCAN's. The spectrum is of independent electrons on a finer mesh, with the empty bands raised by HSE06's shift. Tauc's line is fitted where α is 100,000 to 400,000 per cm. The index is at 1550 nm, from that spectrum alone. The index leaves out the defects' absorption, below the Tauc gap or under 0.25 eV in r²SCAN. A nearly gapless cell's index can be a fifth from the others'.", "check_against_measurements": {"summary": "Against measurements on chalcogenide films and glasses, this method's mean error, and its root-mean-square error in a change, were: density 3% low and 4% (32 cases, and 1 with no value); Young's modulus 14% low and 20% (32 cases); index 7% high and 11% (18 cases); dielectric constant κ 4% high and 24% (8 cases, and 2 with no value); Tauc gap 22% low and 29% (27 cases). Over amorphous materials of all sorts, they were 1% high and 2% for 50 bond lengths, and 1% high and 13% for 53 coordination numbers. Between like materials the Tauc gap did no better than predicting no change. There were too few cases to judge dielectric constant κ. No formation energy or thermal conductivity was compared.", "properties": {"density": {"bar": "met", "least_change_taken_as_resolved": "10%"}, "Young's modulus": {"bar": "missed, with an error in a change of 20%, against a bar of 13% and 44% for predicting no change", "least_change_taken_as_resolved": "22%"}, "refractive index": {"bar": "missed, with an error in a change of 11%, against a bar of 3.5% and 22% for predicting no change", "least_change_taken_as_resolved": "13%"}, "mean bond length": {"bar": "missed, with an error in a change of 2.7% among films, against a bar of 2% and 22% for predicting no change", "least_change_taken_as_resolved": "4%"}, "mean coordination number": {"bar": "missed, with an error in a change of 13% (15% among films), against a bar of 10% and 69% for predicting no change", "least_change_taken_as_resolved": "17%"}}, "failed": {"Tauc gap, between like materials": "an error in a change of 29%, against a bar of 9% and 24% for predicting no change"}}, "atoms_in_the_cell": {"As": 30, "Se": 15, "Te": 57}, "density_g_per_cm3": 5.186, "youngs_modulus_gpa": 18.187, "mean_coordination": 2.373, "mean_bond_length_angstrom": 2.645, "formation_energy_ev_per_atom": 0.088, "refractive_index": 4.199, "tauc_gap_ev": 0.754, "bulk_modulus_gpa": 14.823, "shear_modulus_gpa": 7.019, "hse06_gap_between_levels_at_gamma_ev": 0.31, "failures": ["It gave no response to a field. Its gap in r²SCAN is under 0.25 eV, which is too narrow for a finite field."], "structure_from_the_learned_potential": {"cubic_cell_side_angstrom": 14.865, "positions_angstrom": {"As": [[14.223, 13.387, 7.125], [12.708, 1.37, 6.063], [4.141, 1.017, 6.88], [7.749, 7.986, 11.935], [12.119, 0.33, 3.883], [6.938, 2.608, 5.977], [8.339, 14.567, 13.85], [4.233, 7.867, 1.74], [12.252, 11.564, 11.273], [3.962, 12.42, 6.287], [6.131, 10.982, 13.495], [11.659, 11.581, 8.882], [8.501, 9.177, 3.487], [11.408, 14.406, 11.623], [13.446, 3.36, 4.805], [4.053, 2.625, 2.534], [13.501, 5.229, 9.133], [5.878, 14.644, 4.226], [0.775, 7.299, 3.251], [9.874, 7.135, 3.672], [10.501, 2.594, 6.118], [7.273, 1.526, 8.245], [14.616, 2.182, 10.159], [0.773, 13.294, 5.102], [3.213, 11.224, 11.378], [8.975, 13.955, 11.525], [1.734, 1.344, 7.439], [7.567, 8.639, 1.285], [2.981, 0.073, 0.123], [10.181, 9.599, 8.963]], "Se": [[11.709, 4.683, 5.82], [3.617, 0.373, 3.333], [5.794, 8.595, 13.208], [5.496, 14.026, 12.562], [5.523, 12.285, 4.434], [3.731, 11.262, 13.725], [3.005, 7.927, 3.91], [4.701, 5.664, 1.145], [4.591, 3.183, 5.969], [0.805, 14.419, 1.108], [5.024, 1.518, 9.091], [14.255, 4.324, 11.207], [1.993, 2.7, 9.422], [3.073, 2.45, 0.291], [14.761, 1.035, 12.296]], "Te": [[12.684, 9.283, 5.042], [6.869, 14.592, 1.782], [0.865, 4.184, 5.872], [1.517, 13.856, 8.614], [8.066, 2.135, 12.728], [11.328, 2.074, 12.486], [1.447, 4.754, 3.078], [11.197, 7.634, 7.457], [9.125, 11.355, 11.433], [5.28, 12.564, 10.308], [6.599, 5.551, 3.984], [14.488, 7.1, 5.634], [2.228, 14.779, 12.379], [7.701, 5.56, 12.945], [8.299, 3.684, 9.447], [6.647, 2.485, 1.886], [5.114, 10.554, 7.772], [13.703, 2.285, 0.844], [6.308, 11.082, 1.274], [13.852, 12.571, 3.325], [10.569, 0.701, 0.091], [11.944, 8.982, 11.901], [3.615, 8.673, 10.881], [8.82, 10.373, 6.843], [2.016, 10.977, 5.236], [9.955, 1.886, 3.577], [7.991, 12.812, 7.845], [5.325, 1.752, 12.369], [2.772, 9.091, 8.281], [4.921, 5.101, 12.154], [5.496, 5.222, 9.449], [0.623, 1.494, 2.849], [6.377, 8.224, 4.699], [9.337, 12.108, 0.885], [8.794, 14.44, 5.691], [13.628, 10.314, 14.823], [12.641, 4.622, 1.774], [11.073, 6.028, 9.847], [13.953, 10.84, 7.778], [10.333, 6.423, 14.191], [11.142, 12.96, 4.929], [9.676, 9.373, 14.73], [7.066, 7.564, 9.407], [14.816, 7.518, 9.203], [11.949, 12.961, 0.088], [0.415, 12.275, 13.489], [8.786, 5.788, 1.663], [1.544, 5.545, 0.028], [2.172, 8.271, 0.043], [14.846, 11.658, 10.809], [13.64, 6.07, 14.494], [0.585, 10.512, 2.111], [11.914, 8.332, 2.547], [14.584, 8.097, 11.881], [7.885, 5.012, 6.516], [11.362, 0.006, 9.034], [11.073, 2.78, 9.359]]}}, "structure_relaxed_by_dft": {"cubic_cell_side_angstrom": 15.078, "positions_angstrom": {"As": [[14.559, 13.596, 7.34], [12.732, 1.358, 6.05], [4.656, 0.919, 7.069], [7.953, 7.938, 12.309], [12.221, 0.25, 3.872], [7.303, 2.931, 6.045], [8.336, 14.603, 13.815], [4.002, 8.258, 2.113], [12.34, 11.637, 11.677], [3.978, 12.74, 6.086], [6.124, 10.964, 13.496], [11.874, 11.781, 9.256], [8.265, 9.603, 3.548], [11.4, 14.479, 11.597], [13.582, 3.366, 4.846], [4.114, 2.761, 2.543], [13.875, 5.384, 9.26], [6.024, 14.913, 4.099], [0.539, 7.3, 3.406], [9.833, 7.694, 3.879], [10.581, 2.632, 6.009], [7.988, 1.645, 8.16], [0.071, 2.238, 10.242], [0.686, 13.516, 5.158], [3.168, 11.201, 11.373], [8.945, 14.028, 11.435], [2.228, 1.178, 7.713], [7.57, 8.884, 1.28], [2.953, 0.141, 0.19], [10.41, 9.776, 9.19]], "Se": [[11.762, 4.728, 5.789], [3.724, 0.542, 3.404], [5.859, 8.58, 13.362], [5.244, 14.202, 12.811], [5.562, 12.552, 4.215], [3.723, 11.317, 13.712], [2.682, 8.085, 4.189], [4.834, 6.104, 1.667], [4.906, 3.17, 6.305], [0.839, 14.651, 1.271], [5.858, 1.178, 9.171], [14.695, 4.373, 11.281], [2.461, 2.412, 9.771], [3.069, 2.528, 0.34], [14.958, 1.032, 12.347]], "Te": [[12.914, 9.463, 5.289], [6.943, 15.003, 1.621], [0.726, 4.079, 6.04], [1.851, 13.775, 8.553], [8.061, 2.023, 12.749], [11.477, 1.852, 12.592], [1.323, 4.783, 3.275], [11.474, 7.743, 7.674], [9.209, 11.43, 11.45], [5.061, 12.885, 10.381], [6.344, 5.892, 4.066], [14.441, 7.096, 5.747], [2.23, 14.984, 12.656], [7.788, 5.489, 13.222], [8.811, 3.663, 9.716], [6.712, 2.631, 1.864], [5.082, 11.008, 7.787], [13.899, 2.118, 0.773], [6.355, 11.264, 1.047], [14.03, 12.774, 3.325], [10.597, 0.54, 14.909], [12.096, 8.906, 12.012], [3.963, 8.767, 10.743], [9.067, 10.389, 7.016], [1.982, 11.229, 5.227], [10.12, 1.841, 3.486], [8.115, 12.87, 7.847], [5.34, 1.694, 12.495], [2.841, 9.332, 8.258], [5.201, 5.06, 12.127], [6.002, 5.244, 9.465], [0.501, 1.551, 2.959], [6.168, 8.557, 4.764], [9.372, 12.373, 0.745], [8.856, 14.467, 5.681], [13.878, 10.513, 0.024], [12.367, 4.209, 1.548], [11.428, 6.085, 10.021], [14.202, 11.097, 8.147], [10.452, 6.63, 14.667], [11.252, 13.08, 4.892], [9.818, 9.58, 15.035], [7.589, 7.556, 9.736], [15.075, 7.754, 9.419], [12.122, 13.004, 0.049], [0.454, 12.542, 13.851], [8.966, 6.079, 1.953], [1.286, 5.614, 0.268], [2.087, 8.28, 0.206], [14.912, 12.009, 11.165], [13.524, 6.197, 14.985], [0.577, 10.658, 2.231], [11.696, 9.156, 2.778], [14.755, 8.181, 12.113], [7.988, 5.385, 6.598], [11.732, 0.008, 9.053], [11.511, 2.746, 9.3]]}}, "run_times": ["melt and quench on a learned NEP in LAMMPS, and an anneal on PET-MAD-S 1.6, 6 runs (98 to 102 atoms): 650 to 714 s each on 4 vCPUs (Intel Xeon).", "r²SCAN+rVV10 relaxation in VASP, 6 runs (98 to 102 atoms): 644 to 2,000 s each on 16 vCPUs (AMD EPYC, Intel Xeon).", "r²SCAN response to a field in VASP, with no result, 2 runs: 68 to 91 s each on 16 vCPUs (AMD EPYC, Intel Xeon).", "r²SCAN+rVV10 elastic constants in VASP, 6 runs (98 to 102 atoms): 696 to 1,635 s each on 16 vCPUs (AMD EPYC, Intel Xeon).", "HSE06 levels in VASP, 4 runs (98 to 102 atoms): 126 to 335 s each on 16 vCPUs (AMD EPYC, Intel Xeon).", "r²SCAN optical spectrum in VASP, 4 runs (98 to 102 atoms): 412 to 1,110 s each on 16 vCPUs (AMD EPYC, Intel Xeon).", "r²SCAN response to a field in VASP, 2 runs (98 to 102 atoms): 4,393 to 6,372 s each on 16 vCPUs (AMD EPYC).", "r²SCAN+rVV10 force constants in VASP, 2 runs (98 to 102 atoms): 726 to 927 s each on 16 vCPUs (AMD EPYC)."]}